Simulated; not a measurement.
{"formula": "Ba3ThSe7", "space_group": "Imm2", "property": "the gap's shift by zero-point motion and by warming, and its slope", "method": {"name": "the gap with temperature, starting from the crystal as relaxed in r²SCAN+rVV10", "program": "VASP 6.6.1; our DFT code; the learned potential PET-MAD; the learned potential PET-OMat", "settings": {"functional": "r2SCAN"}, "run_in": "r²SCAN", "by_quantity": ["band gap: r²SCAN+rVV10's gap plus its shift to 300 K, by r²SCAN's harmonic phonons, and in part a learned potential's expansion of a structure that it relaxed and DFT didn't", "slope of the gap with temperature, zero-point shift of the gap: r²SCAN's harmonic phonons, and in part a learned potential's expansion of a structure that it relaxed and DFT didn't"], "in_general": "Second-order perturbation theory (Allen, Heine and Cardona, non-adiabatic) shifts the ground state's band edges by PBEsol's or r²SCAN's harmonic phonons, corrected for long polar waves. Thermal expansion comes from a learned potential, which relaxes the crystal itself, and its effect from the ground state's method. Anharmonicity, spin–orbit coupling and excitons are omitted. PBE's zero-point shifts mostly lie within 25% of measured ones (Miglio and others, 2020), and slopes are usually too gentle. A run that names no functional takes r²SCAN where the tool allows that for the crystal, and otherwise PBEsol. In our tests on 15 crystals, r²SCAN's zero-point shifts were 40% over measured ones at the median. PBEsol's shifts are ABINIT's or Quantum ESPRESSO 7.5's, with our own pseudopotentials. r²SCAN's are VASP's, from displaced supercells. Our scripts join the sums and work out α, the expansion, supercells' force constants and, outside ABINIT, the longest waves."}, "caution": "Some of these results are doubtful; see the notes after them.", "values": {"zero-point_shift_of_the_gap_with_r²SCAN's_phonons_in_meV": -168, "shift_of_the_gap_at_300_K_from_the_static_crystal's_with_r²SCAN's_phonons_in_meV": -323, "change_of_the_gap_with_temperature_near_300_K_with_r²SCAN's_phonons_in_meV/K": -0.776, "change_of_the_gap_with_temperature_near_300_K_at_a_fixed_lattice_with_r²SCAN's_phonons_in_meV/K": -0.884, "zero-point_shift_of_the_gap_at_a_fixed_lattice_with_r²SCAN's_phonons_in_meV": -177, "shift_of_the_gap_at_300_K_at_a_fixed_lattice_with_r²SCAN's_phonons_in_meV": -358, "band_gap_at_300_K_with_r²SCAN's_phonons_in_eV": 0.86, "Fröhlich_coupling_α_of_the_more_strongly_coupled_carrier_with_r²SCAN's_phonons": 2.4}, "structure": {"cell": {"a": 5.825, "b": 12.484, "c": 9.534}, "sites": [["Ba", "2a", 0, 0, 0], ["Ba", "4d", 0, 0.2605, 0.2917], ["Th", "2b", 0, 0.5, 0.9072], ["Se", "2a", 0, 0, 0.3493], ["Se", "4c", 0.2955, 0, 0.699], ["Se", "4d", 0, 0.2664, 0.9479], ["Se", "4d", 0, 0.4046, 0.6113]], "relaxed_in": "r²SCAN+rVV10", "starting_structure": "a calculated one from the Materials Project"}, "notes_on_the_results": {"notes": ["The gap with temperature, by the non-adiabatic theory of Allen, Heine and Cardona in VASP, with r²SCAN's electrons and harmonic phonons in the ground state's own cell. Between the ground state's band edges this calculation has a gap of 1.20 eV.", "At a fixed lattice, zero-point motion moves the valence edge (at a point near k = (0.51, 0, 0)) by +65 meV and the conduction edge (at the zone-boundary point k = (0.5, 0.5, 0)) by −112, and so the gap by −177. At 300 K these are +159, −200 and −358 meV.", "For comparison, the long-range field of polar phonons alone would bind a hole by 51 meV (α = 2.4, with ⟨√m⟩² = 1.3 electron masses), and an electron by 37 meV (α = 1.8, with ⟨√m⟩² = 0.64 electron masses). That is Fröhlich's αħω, with ε∞ = 5.9, ε₀ = 12.0 and a mean polar phonon of 21 meV. The Born charges and ε∞ are by perturbation theory in our DFT code, with r²SCAN.", "The phonons' mean energy is 14 meV. The atoms' root mean square displacements along one axis at 0 and 300 K are, in pm: Se 4.6 and 11.4; Ba 4.1 and 11.1; Th 3.1 and 8.7.", "The thermal expansion is by the quasi-harmonic approximation to first order, in the learned potential PET-MAD, on a structure that the potential relaxed and DFT didn't. Put on the ground state's own cell, it changes the volume by +0.36% at 0 K and +1.58% at 300 K, by which temperature it has changed a by +0.14%, b by +0.70% and c by +0.72%. In r²SCAN+rVV10 that moves the gap by +9 and +35 meV, with a slope of +0.108 meV/K near 300 K. A second learned potential, PET-OMat, gives its own expansion, likewise of a structure that it relaxed, by which the gap in r²SCAN+rVV10 moves by +10 and +41 meV, with a slope of +0.127 meV/K. Such potentials' expansions are typically 10 to 20% off measurement, and they often err on which axis expands more.", "In all, the gap lies −168 meV from the static crystal's at 0 K, and −323 meV at 300 K. Near 300 K it changes by −0.776 meV/K: −0.884 by vibrations and +0.108 by expansion. With r²SCAN+rVV10's static gap of 1.18 eV, that leaves 0.86 eV at 300 K.", "The phonons were calculated in one supercell, of 44 atoms and with one wave vector for its electrons, and interpolated to a mesh of 16×16×16, with a correction for longer polar waves. Halving that mesh moves the shifts at 0 and 300 K by 25 and 25 meV, and the slope by 0.00 meV/K. The sum's broadening, of 20 meV, makes the polar phonons' part of the slope a tenth or two too steep. The interpolation has the atoms' dipoles but not their quadrupoles, which overstates the piezoelectric coupling to sound, and can steepen the gap's fall by a few hundredths of a meV/K. r²SCAN puts the empty f bands of Th too low, so its conduction edge may have more f character than the real one, and shift differently. Spin–orbit coupling is left out, which with Th can change an edge and its shift."], "on_the_method": {"caveats": ["The interpolation has the atoms' dipoles but not their quadrupoles, which overstates the piezoelectric coupling to sound, and can steepen the gap's fall by a few hundredths of a meV/K. r²SCAN puts the empty f bands of Th too low, so its conduction edge may have more f character than the real one, and shift differently.", "A second learned potential, PET-OMat, gives its own expansion, likewise of a structure that it relaxed, by which the gap in r²SCAN+rVV10 moves by +10 and +41 meV, with a slope of +0.127 meV/K. Such potentials' expansions are typically 10 to 20% off measurement, and they often err on which axis expands more."]}}, "run_times": {"this_calculation": ["Our DFT code, r²SCAN single point (11 atoms, 72 k-points): 15 s on 4 vCPUs (AMD EPYC).", "Our DFT code, r²SCAN DFPT permittivity and Born charges with their ground state (11 atoms, 72 k-points, further k-points of its own for the field's response): 35 s on 16 vCPUs (AMD EPYC).", "The learned potential PET-MAD, relaxation, and quasi-harmonic phonons in supercells (11-atom unit cell): 94 s on 4 vCPUs (Intel Xeon).", "Our DFT code, r²SCAN+rVV10 single point, 7 runs (11 atoms, 135 k-points): 29 to 30 s each on 4 vCPUs (AMD EPYC), summing to 3.5 min.", "Our DFT code, r²SCAN+rVV10 single point with band energies, 7 runs (11 atoms, 32 k-points): from 11 s to 18 s (both of those: bands at 40 k-points) on 16 vCPUs (AMD EPYC), summing to 1.7 min.", "Our DFT code, r²SCAN+rVV10 single point with band energies, 3 runs (11 atoms, 32 k-points): from 9 s (bands at 8 k-points) to 11 s (bands at 14 k-points) on 4 vCPUs (AMD EPYC), summing to 29 s.", "The learned potential PET-OMat, relaxation, and quasi-harmonic phonons in supercells (11-atom unit cell): 71 s on 4 vCPUs (Intel Xeon)."]}}